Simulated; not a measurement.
{"step": "Rh(hfac)(CO)2* → Rh(hfac)(CO)* + CO*", "abbreviations": {"hfac": "hexafluoroacetylacetonate, C5HO2F6"}, "face": "Rh(111)", "about": "Part of a network of reactions for the thermal atomic layer deposition of Rh on itself. The slab was cut from the crystal at rev-vdW-DF2's lattice (a = 3.811 Å), and is 6.6 Å thick, with its lowest 50% of atoms held. In rev-vdW-DF2's tests of this slab with Cl, CO and an adatom, a finer k-mesh than the energies' moved an energy of adsorption by up to 0.01 eV (0.6%), a wider cell (where the site was the same) by 0.04 eV (2.1%), and more held layers by 0.06 eV (3.0%), where the percentages are of those energies' mean size. The clean slab has no moment in rev-vdW-DF2, but r²SCAN+rVV10 has a magnetic state that is 3 meV an atom lower, which isn't used.", "method": "Plane-wave PAW DFT in our DFT code. rev-vdW-DF2 made the structures and vibrations, from starts that learned potentials proposed, and r²SCAN+rVV10, optB88-vdW and RPBE are single points on those structures. optB88-vdW is close kin to rev-vdW-DF2, so their agreement shows little, and RPBE has no dispersion, so it binds large fragments too weakly. A star marks what is adsorbed. Each fragment is alone in its cell on a clean face, where a film that grows is crowded and rough. Energies are electronic, with no zero-point energy unless they say so. The slab is Rh100, with its lowest 50 atoms held, in a cell of 1.57 nm² by 25 Å, with a dipole correction. Its k-mesh is 2×2 shifted for structures and 3×3 for energies, which are extrapolated from a Gaussian smearing of 0.2 eV. Each energy had a search for lower electronic states. rev-vdW-DF2's also tested for a magnet, and the other methods have spin only where it found one. Wavenumbers are with the slab held still, so by the reduced mass the stretch of a bond to one of its atoms is too low, by up to about half where that atom is much the lighter. Reactants and products are each at their lowest found, and apart, from runs that aren't among those timed here. For a metal complex that any cycle doses, a whole silane, H2, O2, O3 and N2O, that is only among the forms in which it lands from the gas. Free molecules and solids were relaxed in rev-vdW-DF2 too, in cells and meshes of their own, and each method has one cutoff for them and the slab. Atoms count as bonded within 1.22 times the sum of their covalent radii plus 0.1 Å, and hollows of different stacking aren't told apart.", "search": "The learned potential PET-MAD began 18 scans and 40 guesses with the bonds half made, and refined the lowest, which it also tried at 24 other places. Another learned potential climbed from 32 copies of the lowest tops. DFT tried 4 of the lowest paths, and a lower one may exist. Moves between sites and conformers are taken to be faster than the step. One calculator jumped between all these structures, which is the likely cause of any warning on its trajectory's energy.", "known_errors": ["Against 15 barriers of small molecules on Ru, Rh, Ir and NiAl, derived from measurements (three are those of functionals that match molecular beams, one of them RPBE), the mean absolute error was 0.41 eV (46% of the mean size) in rev-vdW-DF2, 0.50 (55%) in r²SCAN+rVV10, 0.35 (39%) in optB88-vdW and 0.16 (18%) in RPBE. On average rev-vdW-DF2 put the 7 from the gas 0.56 eV (77%) too low, the 5 splittings on the surface 0.29 eV (31%) too low and the 3 recombinations 0.28 eV (22%) too high. In rev-vdW-DF2, 29 differences between them of over 0.2 eV (0.87 on average) were 58% off, and 86% had the right sign. So rev-vdW-DF2 missed our pass mark (0.2 eV and 25%, with differences under 50% off and 85% right in sign). RPBE met it. Trends between faces are barely tested. No measured case had a halogen, a precursor or a large ligand, or was on Mo or a silicide.", "In all 26 whole reactions that were checked against tabulated enthalpies (of metal halides, carbonyls and RuO₄), all four methods put the way from the gaseous precursor to the film too far uphill, by a mean 1.6 to 1.9 eV a molecule (47% to 57% of the mean size). Their spread doesn't show this error, and how it's shared among the steps is unknown.", "A random 162 steps were searched again on PET-MAD alone, about three times as hard and from another seed. In rev-vdW-DF2 its top was over 0.1 eV lower (about 14% of a typical barrier) in 24, and that much higher in 11. Only 10 of the lower ones were converged saddles that lead to the products, and those were at most 0.5 eV lower.", "As a test of the program alone, VASP made r²SCAN+rVV10 single points on the same structures for 1099 steps of smaller fragments without spin. Its barriers differed from our DFT code's by a mean 0.004 eV (0.6% of their mean size), and by at most 0.03."], "outcome": "The top is a saddle that was converged on DFT's forces, with a negative curvature along its mode. DFT relaxations from its two sides gave the structures before and after it. Those could stop at 0.05 eV/Å, so either may be a shelf and no true minimum.", "top_above_the_reactants_eV": {"rev-vdW-DF2": 0.4, "r²SCAN+rVV10": 0.44, "optB88-vdW": 0.38, "RPBE": 0.27, "range": "0.17 eV, 46% of their mean size (0.06 eV without RPBE)"}, "top_above_the_free_molecule_eV": {"rev-vdW-DF2": -2.98, "r²SCAN+rVV10": -3.82, "optB88-vdW": -3.04, "RPBE": -0.14, "range": "3.68 eV, 147% of their mean size (0.84 eV without RPBE)", "signs": "agree"}, "reaction_energy_eV": {"rev-vdW-DF2": 0.09, "r²SCAN+rVV10": 0.2, "optB88-vdW": 0.09, "RPBE": -0.15, "range": "0.35 eV, 264% of their mean size (0.11 eV without RPBE)", "signs": "differ, but only by RPBE's"}, "rates": {"about": "By transition-state theory, at kT/h over the highest in free energy of the top and the two sides, with no tunnelling, diffusion or count of equivalent paths. Where two fragments meet, a constant is per site, and is to be multiplied by both coverages. The adsorbate's atoms vibrate harmonically on a rigid slab, with imaginary modes and those under 50 cm⁻¹ raised to that, which understates the entropy of what is loosely bound.", "°C": [200, 300, 400], "forward": {"rev-vdW-DF2_zero_point_change_to_the_top_eV": -0.03, "rev-vdW-DF2_prefactor_over_the_top_at_300_°C_per_s": "2.1e+13", "log10_rate_constant_per_s": {"rev-vdW-DF2": [9.3, 10.0, 10.6], "r²SCAN+rVV10": [8.9, 9.7, 10.3], "optB88-vdW": [9.5, 10.2, 10.7], "RPBE": [10.7, 11.2, 11.6], "range": [1.8, 1.5, 1.3], "range_without_RPBE": [0.6, 0.5, 0.4]}}, "backward": {"rev-vdW-DF2_zero_point_change_to_the_top_eV": -0.01, "rev-vdW-DF2_prefactor_over_the_top_at_300_°C_per_s": "9.8e+12", "log10_rate_constant_per_s": {"rev-vdW-DF2": [9.8, 10.4, 10.8], "r²SCAN+rVV10": [10.5, 11.0, 11.3], "optB88-vdW": [10.0, 10.6, 11.0], "RPBE": [8.7, 9.5, 10.0], "range": [1.8, 1.5, 1.3], "range_without_RPBE": [0.7, 0.6, 0.5]}}, "from_the_gas": {"about": "Of an ideal gas that is trapped at every collision, and then either leaves or takes this step, on 15 sites a nm².", "collisions_per_site_and_s_at_10_Pa": [4200.0, 3800.0, 3500.0], "log10_chance_per_collision": {"rev-vdW-DF2": [0.0, 0.0, 0.0], "r²SCAN+rVV10": [0.0, 0.0, 0.0], "optB88-vdW": [0.0, 0.0, 0.0], "RPBE": [-4.4, -4.7, -4.8], "range": [4.4, 4.7, 4.8], "range_without_RPBE": [0.0, 0.0, 0.0]}}}, "in_rev-vdW-DF2": {"apart": {"Rh(hfac)(CO)2*": "Rh to 3 Rh; C to 1 Rh (×5); O to 1 Rh", "Rh(hfac)(CO)*": "Rh to 3 Rh; C to 1 Rh (×3); O to 1 Rh", "CO*": "C to 3 Rh"}, "along_the_path": {"before": {"eV_against_the_top_on_the_structures_mesh": -0.4, "parting_Rh1–C2_Å": 2.03, "bonded": "Rh to 3 Rh; C to 1 Rh (×5); O to 1 Rh"}, "top": {"eV_against_the_top_on_the_structures_mesh": 0.0, "parting_Rh1–C2_Å": 2.93, "bonded": "Rh to 3 Rh; C to 1 Rh (×5)"}, "after": {"eV_against_the_top_on_the_structures_mesh": -0.29, "parting_Rh1–C2_Å": 3.39, "bonded": "Rh to 3 Rh; C to 3 Rh; C to 1 Rh (×3); O to 1 Rh"}}, "at_the_top": {"bonds_to_the_slab_Å": {"Rh1–Rh(s)": [2.42, 2.67, 2.73], "C2–Rh(s)": [1.87], "C4–Rh(s)": [2.01], "C7–Rh(s)": [2.14], "C8–Rh(s)": [2.26], "C10–Rh(s)": [2.32]}, "own_bonds_Å": {"C2–O3": 1.16, "Rh1–C4": 1.99, "C4–O5": 1.18, "Rh1–O6": 2.08, "O6–C7": 1.35, "C7–C8": 1.48, "C8–C10": 1.44, "Rh1–O11": 2.06, "C10–O11": 1.31, "C10–C12": 1.54, "C12–F13": 1.35, "C12–F14": 1.35, "C12–F15": 1.36, "C7–C16": 1.54, "C16–F17": 1.35, "C16–F18": 1.36, "C16–F19": 1.35}, "bader_charge_e": -0.85, "bader_charges_e": {"Rh1": 0.64, "C2": 0.88, "O3": -1.08, "C4": 0.84, "O5": -1.07, "O6": -1.0, "C7": 0.56, "C8": -0.1, "C10": 0.68, "O11": -1.01, "C12": 1.76, "F13": -0.64, "F14": -0.61, "F15": -0.64, "C16": 1.74, "F17": -0.64, "F18": -0.64, "F19": -0.61}, "work_function_eV": {"clean": 5.42, "with_it": 5.81}, "d_band_centre_of_the_bonded_atoms_when_clean_eV": -1.77, "largest_move_of_a_slab_atom_Å": 0.26, "wavenumbers_cm-1": "157i 34 37 45 55 60 66 69 77 86 90 113 154 168 181 198 209 212 219 235 269 288 336 341 371 395 399 426 426 452 475 492 493 507 556 569 594 633 655 717 762 807 891 978 1031 1068 1080 1085 1092 1153 1193 1202 1320 1374 1831 1918 3052", "structure_Å": "Rh1 0.00 0.00 2.07; C2 -0.73 -2.83 1.84; O3 -0.82 -3.26 2.92; C4 -1.95 0.36 2.20; O5 -2.75 0.46 3.06; O6 1.97 -0.61 2.28; C7 3.01 0.26 2.16; C8 2.84 1.73 2.18; H9 3.75 2.26 2.47; C10 1.62 2.43 2.48; O11 0.44 1.91 2.69; C12 1.76 3.77 3.24; F13 0.77 4.63 2.93; F14 1.69 3.53 4.57; F15 2.94 4.39 3.01; C16 4.16 -0.22 3.07; F17 4.48 -1.52 2.85; F18 5.29 0.51 2.92; F19 3.79 -0.12 4.37; Rh(s) -0.48 -1.95 0.21; Rh(s) -1.86 0.44 0.19; Rh(s) 0.83 0.42 -0.17; Rh(s) 3.55 0.38 0.09; Rh(s) 2.19 2.71 0.25"}}, "notes": ["Whatever has over nine atoms other than H is in a wider cell than the rest. Each energy is taken against its own cell's clean slab."], "run_times": ["a search for a fragment's poses with the learned potential PET-MAD (119 atoms): 3,265 s on 16 vCPUs (Intel Xeon).", "a search for a step's saddles with the learned potential PET-MAD (119 atoms): 1,345 s on 16 vCPUs (Intel Xeon).", "rev-vdW-DF2 search for a saddle and its ends in our DFT code, with the learned potential PET-MAD choosing the steps, 2 runs (119 atoms): 917 to 1,964 s each on 16 vCPUs (AMD EPYC).", "rev-vdW-DF2 relaxation of a slab in our DFT code (100 atoms): 59 s on 16 vCPUs (AMD EPYC).", "rev-vdW-DF2 single point on a slab in our DFT code, with a search for lower electronic states, 3 runs (100 to 119 atoms): 37 to 1,093 s each on 16 vCPUs (AMD EPYC).", "r²SCAN+rVV10 single point on a slab in our DFT code, with a search for lower electronic states, 2 runs (100 to 119 atoms): 352 to 1,015 s each on 16 vCPUs (AMD EPYC, Intel Xeon).", "optB88-vdW single point on a slab in our DFT code, with a search for lower electronic states, 2 runs (100 to 119 atoms): 75 to 357 s each on 16 vCPUs (AMD EPYC).", "RPBE single point on a slab in our DFT code, with a search for lower electronic states, 2 runs (100 to 119 atoms): 57 to 358 s each on 16 vCPUs (AMD EPYC, Intel Xeon).", "searches for saddles and their ends with a learned potential, and not DFT (119 atoms): 27 s on one shared H100.", "rev-vdW-DF2 force constants of an adsorbate by finite differences in our DFT code, 4 runs (119 atoms): 780 to 1,187 s each on 16 vCPUs (AMD EPYC)."]}